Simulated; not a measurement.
{"material": "amorphous Nd₀.₆Sc₀.₄O₁.₅ on GaN", "family": "amorphous insulators on GaN and silicon carbide", "design": {"channel": "GaN", "host": "Nd", "guest": "Sc", "share": 0.4, "nitrogen": 0}, "what": "one cell of amorphous Nd₀.₆Sc₀.₄O₁.₅", "formula": "Nd24Sc16O60", "method": "Quenched from the melt with the learned potential PET-MAD, which also gave the vibrations, and relaxed with its cell in r²SCAN (our DFT code). The gap with vibrations is from one snapshot, so its difference from the gap at rest is noisy. A gap is at Γ. It passes over one filled level for every 20 anions, and up to as many empty ones that are spread over fewer than ten atoms. The optical permittivity is from r²SCAN in VASP.", "check_against_measurements": {"summary": "Barriers for holes were compared with 18 photoemission values from three groups, mostly of simple oxides on GaN. A change of insulator within one group's values was 0.63 eV off, against 1.03 eV for predicting no change, but among the metal oxides alone it was hardly better than predicting no change. Barriers for electrons failed the same check (1.6 eV off, no better than no change), and oxynitrides, the interface's own dipole and the other properties are unchecked.", "properties": {"barrier for holes": {"bar": "missed, with an error in a change of 0.63 eV, where 0.5 was allowed and predicting no change gives 1.03", "least_change_taken_as_resolved": "0.65 eV"}}, "failed": {"barrier for electrons": "an error in a change of 1.63 eV, against a bar of 0.50 and 1.60 for predicting no change"}}, "known_limit": "Against 12 measured cases on GaN and SiC, ten of this method's conduction edges were within about 0.8 eV, as often high as low. MgO's was about 3 eV too low, and that of an oxide of Al and Ti 1.5 eV too high. So a change in the barrier for electrons between insulators was no better than predicting none. Where our DFT code holds a lanthanide's 4f shell in the core, it uses pslibrary's PAW files with an added f projector. That projector was set by agreement with VASP, so a repeat in VASP isn't wholly independent.", "caveats": ["The learned potential treated Nd as La. DFT has Nd with its 4f shell in the core, so the edges leave out any 4f levels.", "By our own rule, a cell is partly crystallised if its cations' strongest Bragg peak is over half a perfect crystal's. Glassy ones have 0.15 to 0.4 of it, and some lie between.", "The hybrid's gaps of these glasses can miss those of real films by about 2 eV either way. Silica's is 9.9 eV against a measured 8.9 (Afanas'ev and Stesmans, 2000), and MgO's barriers on GaN are 2.3 eV for holes and 0.1 for electrons, against a measured 1.2 and 2.8 (Supardan and colleagues, 2019)."], "quench_ps": 13.8, "partly_crystallised": false, "density_g_cm3": 5.594, "optical_permittivity_zz": 4.146, "gap_ev": {"r2scan": 3.919, "hse06": 4.869, "dielectric_dependent_pbe0": 5.531, "dielectric_dependent_pbe0_with_vibrations": 5.085}, "cations": {"Nd": {"anions_around": 6.417, "median_bond_angstrom": 2.417}, "Sc": {"anions_around": 5.562, "median_bond_angstrom": 2.096}}, "largest_force_left_ev_angstrom": 0.122, "structure_from_learned_potential": {"lattice_angstrom": [[11.784, 0.0, 0.0], [0.0, 11.784, 0.0], [0.0, 0.0, 11.784]], "sites_fractional": [["Nd", 0.2551, 0.5957, 0.4614], ["O", 0.2177, 0.4629, 0.3109], ["O", 0.653, 0.3812, 0.0412], ["Sc", 0.9833, 0.9441, 0.8535], ["Nd", 0.133, 0.0602, 0.0695], ["Nd", 0.8774, 0.4732, 0.3891], ["Sc", 0.5943, 0.3155, 0.5295], ["Nd", 0.4215, 0.7333, 0.7091], ["O", 0.535, 0.1849, 0.1402], ["O", 0.6385, 0.0094, 0.0173], ["O", 0.8559, 0.0283, 0.7539], ["Nd", 0.0458, 0.0769, 0.3862], ["O", 0.1692, 0.7165, 0.3177], ["Sc", 0.1278, 0.237, 0.8422], ["O", 0.4826, 0.5413, 0.8549], ["Sc", 0.8546, 0.6797, 0.8795], ["Nd", 0.3708, 0.2501, 0.0485], ["O", 0.5162, 0.6782, 0.1077], ["Nd", 0.3446, 0.5965, 0.1835], ["Sc", 0.822, 0.2189, 0.5357], ["O", 0.6646, 0.1692, 0.6008], ["O", 0.1656, 0.1652, 0.6887], ["Sc", 0.8537, 0.1846, 0.8205], ["O", 0.1963, 0.1912, 0.4528], ["Sc", 0.5465, 0.6682, 0.9452], ["Nd", 0.8539, 0.4126, 0.0154], ["O", 0.9658, 0.5006, 0.5812], ["O", 0.704, 0.6114, 0.9512], ["Sc", 0.8257, 0.4437, 0.6829], ["Nd", 0.5883, 0.3589, 0.2348], ["Nd", 0.133, 0.5439, 0.8914], ["O", 0.021, 0.6721, 0.7998], ["Sc", 0.156, 0.7979, 0.7337], ["O", 0.3022, 0.881, 0.6825], ["Nd", 0.2969, 0.0648, 0.581], ["Nd", 0.3781, 0.4193, 0.6935], ["O", 0.6944, 0.5103, 0.3048], ["Nd", 0.711, 0.6484, 0.1662], ["O", 0.5838, 0.3798, 0.7002], ["O", 0.6749, 0.7495, 0.3485], ["Nd", 0.5762, 0.6041, 0.4461], ["O", 0.4261, 0.5862, 0.5873], ["O", 0.991, 0.8831, 0.3131], ["O", 0.5062, 0.2754, 0.8919], ["O", 0.4369, 0.2422, 0.5971], ["Sc", 0.086, 0.809, 0.4358], ["Nd", 0.1063, 0.3897, 0.1663], ["O", 0.7524, 0.4002, 0.5369], ["O", 0.0146, 0.9063, 0.0424], ["O", 0.8278, 0.7959, 0.1642], ["O", 0.987, 0.1038, 0.1965], ["O", 0.8645, 0.054, 0.4908], ["Sc", 0.549, 0.1956, 0.7348], ["O", 0.002, 0.1198, 0.8989], ["O", 0.2609, 0.4122, 0.5339], ["Nd", 0.8292, 0.9684, 0.0885], ["Nd", 0.0306, 0.7295, 0.1575], ["O", 0.1272, 0.7049, 0.5752], ["O", 0.5119, 0.8138, 0.8654], ["O", 0.8164, 0.6115, 0.7212], ["O", 0.9092, 0.6445, 0.3], ["O", 0.4087, 0.4059, 0.1744], ["O", 0.5055, 0.4042, 0.4152], ["O", 0.9971, 0.8634, 0.6996], ["O", 0.1582, 0.9525, 0.4814], ["O", 0.4724, 0.0389, 0.371], ["Nd", 0.3257, 0.3081, 0.3696], ["O", 0.8055, 0.1969, 0.0414], ["Nd", 0.8269, 0.1961, 0.2474], ["Nd", 0.3442, 0.9736, 0.8795], ["O", 0.699, 0.8993, 0.6171], ["Nd", 0.5137, 0.991, 0.1849], ["O", 0.6917, 0.2361, 0.3904], ["Nd", 0.6418, 0.0224, 0.455], ["O", 0.4201, 0.641, 0.3539], ["O", 0.8301, 0.8479, 0.9003], ["O", 0.2193, 0.2327, 0.1804], ["Sc", 0.6426, 0.1859, 0.9978], ["O", 0.686, 0.1492, 0.8354], ["O", 0.9087, 0.2722, 0.6785], ["Sc", 0.9619, 0.668, 0.6342], ["O", 0.7839, 0.3761, 0.8376], ["O", 0.9346, 0.6001, 0.0114], ["O", 0.9091, 0.7819, 0.507], ["O", 0.723, 0.0134, 0.2636], ["Sc", 0.8396, 0.7979, 0.3466], ["O", 0.1733, 0.5719, 0.085], ["O", 0.9473, 0.2695, 0.426], ["Nd", 0.0961, 0.3192, 0.5823], ["O", 0.4754, 0.0443, 0.7513], ["O", 0.2644, 0.6726, 0.7969], ["Nd", 0.6663, 0.9478, 0.8112], ["O", 0.2465, 0.1598, 0.9247], ["O", 0.3504, 0.0202, 0.075], ["O", 0.0561, 0.3592, 0.9693], ["Sc", 0.8663, 0.9282, 0.6095], ["O", 0.9068, 0.3816, 0.2087], ["O", 0.1893, 0.3881, 0.7716], ["Sc", 0.6081, 0.42, 0.8706], ["O", 0.1574, 0.9146, 0.8651]]}, "structure_after_r2scan": {"lattice_angstrom": [[11.607, -0.6, 0.255], [-0.6, 11.118, -0.175], [0.255, -0.175, 11.868]], "sites_fractional": [["Nd", 0.288, 0.6182, 0.4825], ["O", 0.229, 0.4719, 0.3309], ["O", 0.6315, 0.3801, 0.0375], ["Sc", 0.9885, 0.9917, 0.7758], ["Nd", 0.1564, 0.0366, 0.1373], ["Nd", 0.8885, 0.5072, 0.3852], ["Sc", 0.6012, 0.2914, 0.5232], ["Nd", 0.4575, 0.797, 0.6775], ["O", 0.53, 0.1875, 0.1491], ["O", 0.6578, 0.0037, 0.0085], ["O", 0.8429, 0.0254, 0.6862], ["Nd", 0.0613, 0.0857, 0.3987], ["O", 0.2529, 0.7292, 0.3191], ["Sc", 0.103, 0.2429, 0.8838], ["O", 0.4873, 0.5384, 0.8617], ["Sc", 0.8585, 0.6876, 0.8714], ["Nd", 0.3811, 0.2447, 0.039], ["O", 0.4957, 0.7402, 0.0991], ["Nd", 0.3492, 0.6093, 0.1976], ["Sc", 0.8174, 0.154, 0.5665], ["O", 0.6366, 0.1235, 0.611], ["O", 0.0927, 0.1544, 0.7277], ["Sc", 0.8514, 0.2531, 0.8506], ["O", 0.1852, 0.1978, 0.5154], ["Sc", 0.5461, 0.6866, 0.9419], ["Nd", 0.8372, 0.4476, 0.0563], ["O", 0.9383, 0.4798, 0.5727], ["O", 0.7041, 0.6468, 0.9738], ["Sc", 0.7827, 0.4429, 0.6744], ["Nd", 0.5637, 0.3966, 0.2334], ["Nd", 0.1293, 0.5542, 0.8936], ["O", 0.0256, 0.6523, 0.7739], ["Sc", 0.1546, 0.7814, 0.6935], ["O", 0.3003, 0.8257, 0.5906], ["Nd", 0.2585, 0.059, 0.6289], ["Nd", 0.3879, 0.4276, 0.709], ["O", 0.7465, 0.5214, 0.2338], ["Nd", 0.6735, 0.6965, 0.1813], ["O", 0.6089, 0.3722, 0.6978], ["O", 0.7003, 0.7916, 0.3507], ["Nd", 0.6323, 0.6383, 0.4796], ["O", 0.4589, 0.6091, 0.5884], ["O", 0.0692, 0.9035, 0.2809], ["O", 0.4699, 0.2807, 0.8704], ["O", 0.419, 0.2376, 0.6207], ["Sc", 0.1287, 0.8026, 0.4053], ["Nd", 0.1364, 0.367, 0.1807], ["O", 0.711, 0.4555, 0.5025], ["O", 0.1479, 0.8613, 0.03], ["O", 0.8605, 0.8084, 0.1636], ["O", 0.9742, 0.0989, 0.1966], ["O", 0.8624, 0.9758, 0.4508], ["Sc", 0.5233, 0.1745, 0.7359], ["O", 0.9481, 0.1116, 0.9058], ["O", 0.2541, 0.4381, 0.5672], ["Nd", 0.8455, 0.9911, 0.0651], ["Nd", 0.053, 0.7194, 0.1407], ["O", 0.1111, 0.681, 0.5404], ["O", 0.5195, 0.8281, 0.8578], ["O", 0.7946, 0.6219, 0.7199], ["O", 0.9856, 0.6859, 0.3261], ["O", 0.3822, 0.4047, 0.1617], ["O", 0.5049, 0.315, 0.3986], ["O", 0.9723, 0.8392, 0.6668], ["O", 0.1375, 0.95, 0.5041], ["O", 0.4734, 0.9561, 0.3433], ["Nd", 0.3102, 0.3118, 0.4065], ["O", 0.8048, 0.2292, 0.0672], ["Nd", 0.8336, 0.2036, 0.2673], ["Nd", 0.3079, 0.9005, 0.9037], ["O", 0.6477, 0.8408, 0.597], ["Nd", 0.5091, 0.9755, 0.1628], ["O", 0.7177, 0.2001, 0.4281], ["Nd", 0.637, 0.9849, 0.4212], ["O", 0.5174, 0.5902, 0.3098], ["O", 0.8469, 0.8716, 0.881], ["O", 0.2034, 0.1966, 0.2717], ["Sc", 0.6487, 0.1906, 0.02], ["O", 0.6798, 0.1728, 0.8487], ["O", 0.8659, 0.2812, 0.6856], ["Sc", 0.9487, 0.6538, 0.6215], ["O", 0.7843, 0.4198, 0.8562], ["O", 0.9528, 0.6184, 0.995], ["O", 0.8426, 0.7102, 0.4941], ["O", 0.7132, 0.0233, 0.232], ["Sc", 0.8776, 0.8261, 0.3337], ["O", 0.179, 0.5606, 0.0883], ["O", 0.9501, 0.2346, 0.4638], ["Nd", 0.073, 0.3289, 0.6125], ["O", 0.4213, 0.0163, 0.755], ["O", 0.2678, 0.7142, 0.803], ["Nd", 0.6853, 0.9655, 0.8172], ["O", 0.1809, 0.221, 0.0281], ["O", 0.35, 0.0314, 0.0589], ["O", 0.9937, 0.3645, 0.9243], ["Sc", 0.829, 0.8689, 0.586], ["O", 0.947, 0.3953, 0.2247], ["O", 0.2051, 0.3853, 0.8057], ["Sc", 0.6064, 0.4192, 0.875], ["O", 0.1637, 0.942, 0.7826]]}, "run_times": ["r²SCAN and HSE06 on the channel's crystal in our DFT code (4 atoms): 11 s on 16 vCPUs (Intel Xeon).", "melt, quench and vibrations of the glass with PET-MAD, 6 runs (100 atoms): 854 to 1,808 s each on 4 vCPUs (AMD EPYC, Intel Xeon).", "r²SCAN relaxation of the glass in our DFT code, 6 runs (100 atoms): 264 to 701 s each on 16 vCPUs (AMD EPYC, Intel Xeon).", "levels of the glass in our DFT code, once with HSE06 and twice with dielectric-dependent PBE0, 6 runs (100 atoms): 231 to 474 s each on 16 vCPUs (AMD EPYC, Intel Xeon).", "melt and quench of the insulator on the channel with PET-MAD, 10 runs (277 atoms): 620 to 1,529 s each on 16 vCPUs (AMD EPYC, Intel Xeon).", "r²SCAN relaxation of the stack in our DFT code, 10 runs (367 atoms): 399 to 919 s each on 16 vCPUs (AMD EPYC, Intel Xeon)."]}